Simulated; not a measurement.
{"material": "amorphous Sb₃₇Ge₃₁Te₂₇Se₅", "family": "selector and phase-change alloys", "design": {"base": "Sb", "second": "Te", "second_percent": 27, "third": "Ge", "third_percent": 31, "fourth": "Se", "fourth_percent": 5}, "nominal_atomic_percent": {"Ge": 31.0, "Sb": 37.0, "Se": 5.0, "Te": 27.0}, "method": "A learned potential (a NEP) cooled 6 melts of about 100 atoms (starting temperature 1200 K) at 0.7 K/ps, under 0.3 GPa, and another, PET-MAD, annealed them. r²SCAN+rVV10 then relaxed each glass's atoms and volume at 0 K. The melts were cooled under a load, which was chosen to bring six trial glasses near their measured densities. So fast a quench leaves more disorder than a real glass has, and the composition may really crystallise or unmix. The cells were relaxed in r²SCAN+rVV10 at one k-point, without spin, first by VASP and then more tightly by our DFT code, which moved a cell's atoms by up to 0.14 Å. The density, the neighbours, the spectrum and HSE06's levels are our DFT code's, of the cells as it left them. The moduli, the formation energy and any dielectric constant are VASP's, of the cells as VASP had left them. A cell counts as relaxed if no force is over 0.15 eV/Å. A learned potential proposes how the ions follow a strain or a field, and directions in which it slides are pinned. That can leave one cell's modulus a fifth too high. The moduli are Voigt's averages, an upper bound. Neighbours are counted within 0.4 Å of the sum of their covalent radii but not across four-membered rings, and their means are over the atoms. The mean bond length averages each kind of bond's median. The formation energy is from the elements' crystals and molecules, whose runs had their own cutoff and k-meshes, with no correction. The electrons' responses are plain r²SCAN's. The spectrum is our DFT code's, of independent electrons on a 2×2×2 mesh, with the empty bands raised by HSE06's shift. Tauc's line is fitted where α is 100,000 to 400,000 per cm. The index is at 1550 nm, from that spectrum alone. The index leaves out the defects' absorption, below the Tauc gap or under 0.25 eV in r²SCAN. A nearly gapless cell's index can be a fifth from the others'. The gap between a cell's HSE06 levels is left out where its gap at Γ in r²SCAN+rVV10 is under 0.25 eV, as such a cell may have a lower state with spin. In plain r²SCAN the mean gap of the cells whose HSE06 gaps are given is 0.34 eV at Γ, but 0.13 eV on the spectrum's mesh, so a gap at Γ can overstate a cell's band gap.", "check_against_measurements": {"summary": "Against measurements on chalcogenide films and glasses, this method's mean error, and its root-mean-square error in a change, were: density 3% low and 4% (32 cases, and 1 with no value); Young's modulus 14% low and 20% (32 cases); index 7% high and 11% (18 cases); dielectric constant κ 4% high and 24% (8 cases, and 2 with no value); Tauc gap 22% low and 29% (27 cases). Over amorphous materials of all sorts, they were 1% high and 2% for 50 bond lengths, and 1% high and 13% for 53 coordination numbers. Between like materials the Tauc gap did no better than predicting no change. There were too few cases to judge dielectric constant κ. No formation energy or thermal conductivity was compared. The check didn't have our DFT code's relaxation, spectra and levels, so the errors with those are untested.", "properties": {"density": {"bar": "met", "least_change_taken_as_resolved": "10%"}, "Young's modulus": {"bar": "missed, with an error in a change of 20%, against a bar of 13% and 44% for predicting no change", "least_change_taken_as_resolved": "22%"}, "refractive index": {"bar": "missed, with an error in a change of 11%, against a bar of 3.5% and 22% for predicting no change", "least_change_taken_as_resolved": "13%"}, "mean bond length": {"bar": "missed, with an error in a change of 2.7% among films, against a bar of 2% and 22% for predicting no change", "least_change_taken_as_resolved": "4%"}, "mean coordination number": {"bar": "missed, with an error in a change of 13% (15% among films), against a bar of 10% and 69% for predicting no change", "least_change_taken_as_resolved": "17%"}}, "failed": {"Tauc gap, between like materials": "an error in a change of 29%, against a bar of 9% and 24% for predicting no change"}}, "density_g_per_cm3": {"mean": 5.723, "standard_error": 0.036, "cells": 6}, "youngs_modulus_gpa": null, "refractive_index": {"mean": 5.204, "standard_error": 0.141, "cells": 6}, "tauc_gap_ev": {"mean": 0.314, "standard_error": 0.036, "cells": 6}, "mean_coordination": {"mean": 3.097, "standard_error": 0.022, "cells": 6}, "mean_bond_length_angstrom": {"mean": 2.721, "standard_error": 0.005, "cells": 6}, "formation_energy_ev_per_atom": {"mean": 0.076, "standard_error": 0.003, "cells": 6}, "reuss_lower_bound_on_youngs_modulus_gpa": null, "neighbours": {"Ge": {"Ge": {"number": 1.151, "median_distance_angstrom": 2.5}, "Sb": {"number": 1.215, "median_distance_angstrom": 2.696}, "Se": {"number": 0.253, "median_distance_angstrom": 2.439}, "Te": {"number": 1.172, "median_distance_angstrom": 2.668}}, "Sb": {"Ge": {"number": 1.018, "median_distance_angstrom": 2.696}, "Sb": {"number": 1.414, "median_distance_angstrom": 2.91}, "Se": {"number": 0.104, "median_distance_angstrom": 2.639}, "Te": {"number": 0.676, "median_distance_angstrom": 2.896}}, "Se": {"Ge": {"number": 1.567, "median_distance_angstrom": 2.439}, "Sb": {"number": 0.767, "median_distance_angstrom": 2.639}}, "Te": {"Ge": {"number": 1.346, "median_distance_angstrom": 2.668}, "Sb": {"number": 0.926, "median_distance_angstrom": 2.896}}}, "spectrum": {"note": "Near and below the gap it includes the defect states that so fast a quench leaves. There one cell's transition can dominate, and so coarse a mesh can exaggerate it. Points that those lowest transitions dominate are left out.", "photon_energy_ev": [0.8, 1.3, 1.8, 2.3, 2.8, 3.3], "epsilon_2": [12.366, 16.41, 19.042, 20.55, 20.524, 18.495]}, "each_cells_hse06_gap_between_levels_at_gamma_ev": [0.538, null, null, null, 0.488, 0.47], "hse06_shift_of_the_spectrum_ev": 0.214, "each_cells_refractive_index": [5.544, 4.917, 5.151, 4.672, 5.504, 5.398], "notes_on_the_results": {"why_null": "Values of youngs_modulus_gpa and reuss_lower_bound_on_youngs_modulus_gpa that aren't known to be sound are left out.", "remarks": ["Cell 1 gave no response to a field. As VASP had left it, its gap in r²SCAN is under 0.25 eV, which is too narrow for a finite field.", "Cell 2 gave no response to a field. As VASP had left it, its gap in r²SCAN is under 0.25 eV, which is too narrow for a finite field.", "Cell 3 gave no response to a field. As VASP had left it, its gap in r²SCAN is under 0.25 eV, which is too narrow for a finite field.", "Cell 4 gave no response to a field. As VASP had left it, its gap in r²SCAN is under 0.25 eV, which is too narrow for a finite field.", "HSE06's highest filled and lowest empty levels at Γ may be a defect's.", "HSE06's shift is how much further apart it puts the six levels on each side of the gap, on average, than r²SCAN does.", "Tauc's line is fitted to the cells' mean r²SCAN spectrum of independent electrons, raised by HSE06's shift, where α is 100,000 to 400,000 cm⁻¹.", "The cells that have a spectrum have a mean density of 5.723 g/cm³.", "These cells' mean spectrum absorbs at the index's wavelength (α is about 100,000 cm⁻¹), so that figure is the real part."]}, "run_times": ["melt and quench on a learned NEP in LAMMPS, and an anneal on PET-MAD-S 1.6, 6 runs (97 to 103 atoms): 904 to 1,004 s each on 4 vCPUs (AMD EPYC).", "r²SCAN+rVV10 relaxation in our DFT code, 6 runs (97 to 103 atoms): 76 to 167 s each on 8 vCPUs (AMD EPYC).", "r²SCAN optical spectrum and HSE06 levels in our DFT code, 6 runs (97 to 103 atoms): 124 to 378 s each on 16 vCPUs (AMD EPYC, Intel Xeon)."]}